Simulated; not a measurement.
{"material": "amorphous SiO₂/largely crystalline HfO₂ with an oxide layer of 75% Sm and 25% Rb", "family": "dipole layers between amorphous silica and largely crystalline hafnia", "design": {"dopant": "Rb", "codopant": "Sm", "share": 75}, "added_cations_1e14_per_cm2": {"Rb": 1.81, "Sm": 5.44}, "method": "Learned potentials made this structure. NEP89 quenched the two films, and PET-MAD relaxed them, and then, with every mass set to 25 u, melted the middle of the stack at 5000 K, held it at 3200 K for 4.5 ps, cooled it to 1400 K in 9 ps and then to 100 K, and relaxed it. r²SCAN in our DFT code at 500 eV (PAW, Γ point, dipole correction) then relaxed it for up to 12 steps, towards 0.12 eV/Å. Atoms tagged 0 stayed where the potentials put them, and those tagged 2 moved as one body. The undoped stacks' and crystalline oxides' values were calculated beforehand in our DFT code, with the same PAW files. A threshold shift is the vacuum step of a blank, which is the same stack with a layer of HfO₂, less this stack's. The learned potential is poor for open 4f shells, so it melted Y in place of Sm, and only the DFT relaxation tells the two apart. There Sm is trivalent, with its 4f electrons held in the core, so their levels are left out of the gap.", "check_against_measurements": "This method missed its check: for six elements, differences between mean shifts were 0.32 V off, where 0.25 was allowed and predicting no change gives 0.44. That supports a large change's direction, and not its size. The other quantities are unchecked. No measured shift was compared for Rb. No measured shift was compared for Sm.", "limits": "There is no silicon channel, gate metal or fixed charge, and the layer was put at the interface by hand. The potentials have no explicit long-range electrostatics. PET-MAD's energies favour large dipoles more than r²SCAN's do, so it probably exaggerates differences between layers. The slab's free faces can set its gap. The melt's height is fixed by an assumed volume for each oxide, which the added thickness mostly repeats.", "note": "This is one small glass. Its step scatters from glass to glass by 0.6 to 1.2 V, depending on the layer, so only the mean of many is a prediction. A state's shares are as our DFT code divides it among the atoms, and another division would give other shares.", "caution": "Some of these results are doubtful; see the notes after them.", "zero_of_the_shifts": "The blank only adds HfO₂ to HfO₂, which should shift nothing, yet its vacuum step lies 0.26 ± 0.05 V from that of the stack with no layer, for an unknown cause. So the zero of these shifts is unsure by about that much, and those from the blank were mostly more negative than the measured ones.", "threshold_shift_of_all_cells_V": {"mean": -0.799, "standard_error": 0.088, "cells": 126, "mean_from_the_stack_with_no_layer": -0.53}, "r2SCAN": {"vacuum_step_hafnia_less_silica_eV": -0.725, "slab_gap_eV": 4.347, "highest_filled_state_shares": {"O": 0.95, "Si": 0.02, "Hf": 0.01, "Sm": 0.01, "Rb": 0.0}, "lowest_empty_state_shares": {"O": 0.39, "Si": 0.0, "Hf": 0.61, "Sm": 0.0, "Rb": 0.0}, "threshold_shift_V": -1.278, "largest_force_left_eV_per_angstrom": 0.312, "dopants": {"Rb": {"effective_coordination_number": 5.91, "oxygen_bond_angstrom": 2.912, "share_of_its_oxygens_on_Si": 0.64, "share_of_its_oxygens_on_Hf": 0.36}, "Sm": {"effective_coordination_number": 5.08, "oxygen_bond_angstrom": 2.294, "share_of_its_oxygens_on_Si": 0.32, "share_of_its_oxygens_on_Hf": 0.76}}, "Si_O_Si_bridges": 45, "oxygens_on_one_Si": 7, "O_O_bonds": 0}, "structure_from_the_learned_potentials": {"cell_angstrom": [10.5, 10.5, 30.0], "elements": "O O Si O Si Si Si O O O O Si O O O O O O O Si O Si O Si O Si Si O O Si O Si O O O O O Si O O Si O Si Si O O Si O O O O Si Si O O O Si O Si O O O O O O O O Si O Si Si O Hf O O Hf O Hf O O Hf O Hf O O O O O Hf Hf O O Hf O O O O Hf O O Hf O O O O O O O Hf Hf O O O O Hf O Hf O Hf Hf O O Hf Hf Hf O O Hf O O Hf O Hf O O O O Hf O Hf O O O O Sm Sm O O Rb Sm O O O O O Sm O O Sm O Sm Rb", "tags": "011100011011011010010101011011011011110001000101111110110001100010011101221111111222212112211211212112111122122121222221122211212222211122112121111111111111111111", "positions_angstrom": [[1.367, 3.552, 9.224], [4.523, 6.279, 12.413], [7.074, 4.61, 9.693], [5.067, 3.78, 12.814], [2.68, 0.043, 7.428], [1.785, 3.06, 7.727], [7.221, 2.867, 6.112], [4.466, 9.683, 13.368], [8.965, 9.397, 11.152], [1.906, 1.447, 7.66], [6.502, 9.219, 11.809], [6.122, 9.647, 13.363], [5.672, 4.278, 8.815], [2.067, 10.374, 14.244], [6.721, 8.502, 14.373], [3.459, 10.0, 8.774], [4.098, 0.688, 15.501], [0.466, 3.497, 6.802], [2.461, 7.602, 8.754], [0.73, 4.568, 13.319], [6.526, 1.433, 5.711], [1.419, 7.469, 14.231], [8.234, 2.994, 7.464], [7.478, 9.979, 10.772], [9.153, 5.465, 6.734], [5.765, 5.219, 12.49], [8.577, 2.104, 11.009], [6.089, 9.77, 6.945], [7.342, 1.054, 11.055], [3.625, 0.425, 13.993], [8.081, 5.749, 9.053], [10.315, 10.192, 10.661], [0.656, 4.302, 11.678], [5.876, 3.805, 6.325], [0.389, 3.221, 14.296], [9.604, 5.163, 13.548], [6.517, 5.272, 11.061], [1.89, 4.267, 10.612], [10.291, 7.312, 8.047], [7.688, 7.738, 7.523], [4.943, 3.433, 7.636], [9.813, 1.222, 10.303], [8.811, 6.591, 7.855], [9.366, 3.856, 6.582], [3.839, 0.305, 6.281], [3.718, 8.211, 10.876], [5.399, 0.698, 6.677], [3.126, 3.3, 11.041], [2.482, 5.81, 10.747], [6.708, 5.637, 13.697], [2.318, 7.558, 12.886], [3.226, 6.912, 11.706], [9.508, 2.312, 14.066], [5.242, 8.067, 8.735], [8.037, 3.374, 10.173], [2.496, 4.156, 13.416], [3.756, 8.474, 9.306], [8.5, 3.417, 5.193], [6.584, 8.789, 8.112], [3.536, 1.694, 13.037], [8.399, 4.87, 17.28], [1.533, 9.385, 7.132], [3.312, 3.668, 7.425], [7.314, 9.8, 9.161], [6.65, 0.502, 14.042], [0.505, 9.265, 9.525], [5.182, 1.82, 7.868], [0.592, 10.176, 13.578], [8.97, 2.461, 12.542], [3.547, 3.243, 12.608], [1.046, 8.33, 8.311], [0.764, 10.303, 11.974], [8.425, 9.522, 23.273], [4.927, 0.458, 24.8], [6.782, 9.622, 19.413], [1.33, 0.055, 19.359], [1.408, 9.285, 21.107], [4.938, 4.995, 19.088], [8.491, 9.229, 21.214], [3.531, 6.416, 19.398], [10.163, 2.632, 20.644], [10.173, 5.39, 22.992], [1.421, 4.271, 23.277], [3.175, 0.134, 22.988], [3.174, 5.382, 22.982], [10.104, 9.288, 19.201], [10.175, 0.139, 22.98], [7.212, 1.318, 17.67], [8.415, 5.302, 19.385], [6.675, 6.858, 24.374], [1.423, 0.456, 24.801], [5.107, 1.41, 20.549], [4.768, 10.237, 19.342], [1.42, 2.898, 24.751], [2.989, 9.07, 19.068], [8.282, 1.494, 20.532], [4.92, 2.9, 24.755], [9.82, 4.928, 15.833], [3.173, 2.856, 22.795], [5.047, 9.648, 17.453], [6.694, 2.672, 20.76], [8.422, 5.71, 24.807], [9.29, 6.872, 15.679], [8.361, 4.031, 21.181], [1.289, 6.746, 20.786], [1.409, 1.478, 20.859], [10.174, 8.113, 22.794], [6.674, 8.111, 22.79], [6.872, 8.052, 20.691], [10.175, 6.86, 24.379], [4.924, 5.708, 24.796], [10.244, 1.351, 18.959], [10.175, 2.863, 22.793], [6.426, 6.458, 19.454], [3.175, 6.855, 24.37], [3.174, 8.108, 22.786], [10.176, 1.606, 24.375], [6.676, 0.139, 22.983], [6.675, 1.604, 24.378], [3.144, 2.582, 20.602], [1.469, 3.942, 21.117], [8.426, 0.457, 24.801], [1.424, 9.522, 23.272], [3.175, 1.605, 24.379], [10.108, 7.896, 20.671], [1.17, 10.104, 17.322], [8.424, 8.152, 24.747], [2.952, 7.844, 20.679], [4.924, 8.15, 24.744], [8.426, 2.898, 24.749], [4.924, 4.267, 23.276], [6.675, 5.386, 22.985], [8.425, 4.274, 23.279], [3.145, 1.07, 19.014], [3.179, 3.802, 19.044], [8.466, 6.721, 20.904], [1.426, 8.15, 24.745], [4.926, 9.521, 23.272], [4.925, 4.017, 21.066], [8.498, 0.205, 18.856], [1.426, 5.709, 24.802], [0.872, 4.968, 16.959], [6.669, 2.86, 22.798], [8.539, 9.593, 17.079], [6.968, 3.346, 16.88], [8.346, 6.996, 13.77], [0.17, 8.589, 13.939], [4.864, 8.9, 21.003], [4.155, 5.976, 15.241], [6.701, 10.232, 16.124], [1.144, 5.884, 14.343], [5.154, 4.508, 17.19], [10.03, 4.061, 19.303], [8.616, 2.928, 15.275], [9.949, 6.736, 18.833], [3.035, 9.553, 16.614], [2.008, 7.867, 15.672], [6.803, 3.817, 19.112], [10.223, 8.3, 17.143], [10.022, 0.73, 14.2], [1.396, 5.223, 19.148], [2.354, 2.662, 16.565]]}, "structure_after_r2SCAN": {"cell_angstrom": [10.5, 10.5, 30.0], "elements": "O O Si O Si Si Si O O O O Si O O O O O O O Si O Si O Si O Si Si O O Si O Si O O O O O Si O O Si O Si Si O O Si O O O O Si Si O O O Si O Si O O O O O O O O Si O Si Si O Hf O O Hf O Hf O O Hf O Hf O O O O O Hf Hf O O Hf O O O O Hf O O Hf O O O O O O O Hf Hf O O O O Hf O Hf O Hf Hf O O Hf Hf Hf O O Hf O O Hf O Hf O O O O Hf O Hf O O O O Sm Sm O O Rb Sm O O O O O Sm O O Sm O Sm Rb", "tags": "011100011011011010010101011011011011110001000101111110110001100010011101221111111222212112211211212112111122122121222221122211212222211122112121111111111111111111", "positions_angstrom": [[1.367, 3.552, 9.224], [4.513, 6.103, 12.462], [7.082, 4.59, 9.694], [5.031, 3.549, 12.68], [2.68, 0.043, 7.428], [1.785, 3.06, 7.727], [7.221, 2.867, 6.112], [4.442, 9.469, 13.432], [8.921, 9.386, 11.161], [1.906, 1.447, 7.66], [6.411, 9.205, 11.729], [6.094, 9.401, 13.336], [5.672, 4.278, 8.815], [2.035, 10.195, 14.235], [6.635, 8.065, 14.112], [3.459, 10.0, 8.774], [4.052, 0.622, 15.484], [0.466, 3.497, 6.802], [2.461, 7.602, 8.754], [0.675, 4.222, 13.337], [6.526, 1.433, 5.711], [1.483, 7.227, 14.096], [8.234, 2.994, 7.464], [7.436, 9.971, 10.766], [9.153, 5.465, 6.734], [5.721, 5.003, 12.487], [8.553, 2.038, 10.958], [6.089, 9.77, 6.945], [7.269, 1.051, 10.979], [3.621, 0.249, 13.989], [8.081, 5.749, 9.053], [10.285, 10.156, 10.659], [0.626, 4.133, 11.675], [5.876, 3.805, 6.325], [0.397, 2.765, 14.196], [9.5, 4.619, 13.65], [6.528, 5.22, 11.082], [1.876, 4.166, 10.641], [10.291, 7.312, 8.047], [7.688, 7.738, 7.523], [4.943, 3.433, 7.636], [9.788, 1.167, 10.247], [8.811, 6.591, 7.855], [9.366, 3.856, 6.582], [3.839, 0.305, 6.281], [3.8, 8.078, 10.846], [5.399, 0.698, 6.677], [3.06, 3.124, 11.013], [2.504, 5.688, 10.748], [6.704, 5.264, 13.703], [2.364, 7.51, 12.782], [3.284, 6.788, 11.681], [9.473, 1.936, 14.006], [5.242, 8.067, 8.735], [8.066, 3.365, 10.167], [2.455, 3.827, 13.446], [3.756, 8.474, 9.306], [8.5, 3.417, 5.193], [6.584, 8.789, 8.112], [3.564, 1.428, 12.92], [7.942, 4.168, 17.254], [1.533, 9.385, 7.132], [3.312, 3.668, 7.425], [7.314, 9.8, 9.161], [6.681, 0.116, 14.206], [0.505, 9.265, 9.525], [5.182, 1.82, 7.868], [0.579, 9.913, 13.533], [8.939, 2.211, 12.507], [3.513, 2.996, 12.562], [1.046, 8.33, 8.311], [0.764, 10.186, 11.949], [8.094, 8.54, 23.26], [4.596, -0.525, 24.787], [6.41, 8.606, 19.335], [1.035, -0.87, 19.4], [1.1, 8.337, 21.143], [4.628, 4.084, 19.074], [8.148, 8.312, 21.131], [3.26, 5.499, 19.44], [9.845, 1.715, 20.629], [9.841, 4.407, 22.978], [1.089, 3.288, 23.264], [2.844, -0.848, 22.975], [2.842, 4.399, 22.969], [9.877, 8.323, 19.268], [9.844, -0.843, 22.967], [7.039, 0.439, 17.79], [8.061, 4.385, 19.39], [6.344, 5.875, 24.36], [1.092, -0.526, 24.788], [4.771, 0.457, 20.487], [4.445, 9.278, 19.302], [1.089, 1.916, 24.738], [2.678, 8.164, 19.104], [7.947, 0.54, 20.625], [4.588, 1.917, 24.742], [9.321, 4.395, 15.799], [2.841, 1.873, 22.782], [4.706, 8.85, 17.341], [6.374, 1.719, 20.73], [8.091, 4.727, 24.794], [8.854, 6.326, 15.589], [8.034, 3.08, 21.152], [0.981, 5.814, 20.785], [1.162, 0.554, 20.855], [9.842, 7.13, 22.781], [6.342, 7.128, 22.777], [6.523, 7.094, 20.679], [9.843, 5.877, 24.366], [4.593, 4.726, 24.783], [9.905, 0.38, 19.081], [9.844, 1.881, 22.78], [6.113, 5.528, 19.435], [2.844, 5.872, 24.356], [2.843, 7.125, 22.773], [9.844, 0.624, 24.362], [6.344, -0.844, 22.97], [6.344, 0.622, 24.365], [2.858, 1.65, 20.551], [1.123, 2.997, 21.079], [8.094, -0.526, 24.788], [1.093, 8.539, 23.259], [2.843, 0.622, 24.366], [9.781, 6.916, 20.695], [0.773, 9.315, 17.381], [8.092, 7.169, 24.733], [2.643, 6.93, 20.688], [4.592, 7.167, 24.731], [8.095, 1.916, 24.735], [4.592, 3.284, 23.263], [6.344, 4.403, 22.972], [8.093, 3.291, 23.265], [2.842, 0.14, 18.866], [2.896, 2.867, 18.984], [8.105, 5.77, 20.954], [1.095, 7.167, 24.732], [4.594, 8.538, 23.259], [4.595, 3.052, 21.055], [8.226, -0.819, 19.028], [1.095, 4.726, 24.789], [0.429, 4.69, 16.808], [6.338, 1.877, 22.784], [8.335, 8.639, 17.233], [6.62, 2.438, 16.772], [8.397, 6.648, 13.511], [0.201, 8.324, 13.864], [4.549, 7.964, 21.017], [4.73, 6.127, 15.603], [6.59, 9.377, 16.206], [1.035, 5.713, 13.985], [4.854, 3.801, 17.14], [9.657, 3.088, 19.205], [8.535, 2.442, 15.225], [9.571, 5.792, 18.916], [2.722, 9.464, 16.525], [2.094, 7.501, 15.54], [6.451, 2.886, 19.076], [10.142, 7.349, 17.174], [9.916, 0.352, 14.143], [1.062, 4.327, 19.113], [2.459, 2.78, 16.155]]}, "notes_on_the_results": {"known_limit": "Where our DFT code holds a lanthanide's 4f shell in the core, it uses pslibrary's PAW files with an added f projector. That projector was set by agreement with VASP, so a repeat in VASP isn't wholly independent. "}, "run_times": ["melt and quench of 2 cells with the learned potential PET-MAD, 64 runs (162 atoms): 2,104 to 6,999 s each on 4 vCPUs (AMD EPYC, Intel Xeon).", "r²SCAN relaxation in our DFT code, 127 runs (162 atoms): 196 to 1,359 s each on 16 vCPUs (AMD EPYC, Intel Xeon).", "HSE06 single point in our DFT code, 4 runs (162 atoms): 490 to 1,117 s each on 16 vCPUs (AMD EPYC, Intel Xeon)."]}